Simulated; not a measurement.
{"series": "On amorphous SiO₂ with 1.4 free OH per nm², one Si atom takes 2 of an anionic ligand", "what_changes": "the ligand", "about": "These values are gathered from the members' own records, and the series may have further members that aren't given here. A pair of members is compared in the methods that have both. The methods disagree on it if two put it in opposite orders, each by more than any stated margin, and it's otherwise too close to tell if one is within that margin. Signs are counted likewise. A percentage is null where the mean size is within the margin. Agreement between methods doesn't show that they're right.", "quantities": [{"quantity": "the energy to take up the last ligand from its acid, in eV", "methods_and_checks": ["A model of a step in thermal atomic layer etching. Materials and reagents are varied systematically, so this pair needn't be a known or workable etch. Each value is the energy of its equation's right side less the left, so a large positive one is a very unfavourable step. What isn't in square brackets is a gas. Each gas is the one written molecule, though some would condense or form dimers, as those of Al and Ga do strongly. Plane-wave PAW DFT, with no zero-point terms. Learned potentials proposed the structures, r²SCAN+rVV10 converged them, and any other method is a single point on those. RPBE has no dispersion term, so can put a state that dispersion binds, as it does a large adsorbed molecule, far too high. This sort missed our check against whether acetylacetone etches oxide powders continuously, a little or not at all, which tests only an order. Over 9 cases, the energy of an atom's whole removal from one flat face in r²SCAN+rVV10 put 7 of 20 like pairs (35%) in the measured order, where the mark was 75% and chance gives 50%. So these energies alone don't tell which oxides an acid etches. No other acid was tested. Split afterwards, 4 of 6 pairs of one valence were right, but only 3 of the other 14. The likely reason is that these energies lack the entropy of the gas that is used up, and so favour a metal that takes more ligands. With two or more ligands on the atom, one search alone can miss a far lower form. "], "members": [{"member": "CF₃COO", "note": "[Si with 1 CF₃COO, 1 H] + CF₃COOH → [Si with 2 CF₃COO, 2 H]. With 2 CF₃COO, 1 of the surface's own O has changed site. That state's energy includes this, on which the methods can differ much. By a learned potential, the surface with 2 CF₃COO on its Si atom and 2 H on its O atoms is metastable by about 0.8 eV. The reacting Si is in a strained three-membered ring, so it's probably more reactive than most of a silica surface. The whole face can rebuild to a lower form. Its own record lists a doubt.", "r²SCAN+rVV10": -1.27, "HSE06-D3(BJ)": -1.03, "rev-vdW-DF2": -1.0, "RPBE": 0.09, "ωB97M-V": -1.24}, {"member": "CH₃COO", "note": "[Si with 1 CH₃COO, 1 H] + CH₃COOH → [Si with 2 CH₃COO, 2 H]. With 2 CH₃COO, 1 of the surface's own O has changed site. That state's energy includes this, on which the methods can differ much. The reacting Si is in a strained three-membered ring, so it's probably more reactive than most of a silica surface. The whole face can rebuild to a lower form. Its own record lists a doubt.", "r²SCAN+rVV10": -1.24, "HSE06-D3(BJ)": -1.11, "rev-vdW-DF2": -1.04, "RPBE": 0.0, "ωB97M-V": -1.23}, {"member": "HCOO", "note": "[Si with 1 HCOO, 1 H] + HCOOH → [Si with 2 HCOO, 2 H]. With 2 HCOO, 2 of the surface's own O have changed site. That state's energy includes this, on which the methods can differ much. By a learned potential, the surface with 2 HCOO on its Si atom and 2 H on its O atoms is metastable by about 1.1 eV. The reacting Si is in a strained three-membered ring, so it's probably more reactive than most of a silica surface. The whole face can rebuild to a lower form. Its own record lists a doubt.", "r²SCAN+rVV10": -1.09, "HSE06-D3(BJ)": -0.97, "rev-vdW-DF2": -0.9, "RPBE": -0.13, "ωB97M-V": -1.08}, {"member": "Me₂amd", "note": "[Si with 1 Me₂amd, 1 H] + H(Me₂amd) → [Si with 2 Me₂amd, 2 H]. With 2 Me₂amd, 1 of the surface's own O has changed site. That state's energy includes this, on which the methods can differ much. With 2 Me₂amd, the Si atom has moved 2.8 Å from its site, and is already partly removed. Me₂amd is N,N'-dimethylacetamidinate. By a learned potential, the surface with 2 Me₂amd on its Si atom and 2 H on its O atoms is metastable by about 0.2 eV. The reacting Si is in a strained three-membered ring, so it's probably more reactive than most of a silica surface. The whole face can rebuild to a lower form. Its own record lists a doubt.", "r²SCAN+rVV10": -0.95, "HSE06-D3(BJ)": -0.96, "rev-vdW-DF2": -1.0, "RPBE": -0.75, "ωB97M-V": -1.0}, {"member": "OCH₃", "note": "[Si with 1 OCH₃, 1 H] + CH₃OH → [Si with 2 OCH₃, 2 H]. With 2 OCH₃, 1 of the surface's own O has changed site. That state's energy includes this, on which the methods can differ much. By a learned potential, the surface with 2 OCH₃ on its Si atom and 2 H on its O atoms is metastable by about 1.4 eV. The reacting Si is in a strained three-membered ring, so it's probably more reactive than most of a silica surface. The whole face can rebuild to a lower form. Its own record lists a doubt.", "r²SCAN+rVV10": -1.09, "HSE06-D3(BJ)": -1.02, "rev-vdW-DF2": -0.96, "RPBE": -0.5, "ωB97M-V": -1.07}, {"member": "OiPr", "note": "[Si with 1 OiPr, 1 H] + iPrOH → [Si with 2 OiPr, 2 H]. With 2 OiPr, 1 of the surface's own O has changed site. That state's energy includes this, on which the methods can differ much. OiPr is isopropoxide. By a learned potential, the surface with 1 OiPr on its Si atom and 1 H on its O atoms is metastable by about 0.5 eV. The reacting Si is in a strained three-membered ring, so it's probably more reactive than most of a silica surface. The whole face can rebuild to a lower form. Its own record lists a doubt.", "r²SCAN+rVV10": -1.09, "HSE06-D3(BJ)": -1.05, "rev-vdW-DF2": -1.0, "RPBE": -0.32, "ωB97M-V": -1.09}, {"member": "SCH₃", "note": "[Si with 1 SCH₃, 1 H] + CH₃SH → [Si with 2 SCH₃, 2 H]. With 2 SCH₃, 1 of the surface's own O has changed site. That state's energy includes this, on which the methods can differ much. By a learned potential, the surface with 2 SCH₃ on its Si atom and 2 H on its O atoms is metastable by about 0.9 eV. The reacting Si is in a strained three-membered ring, so it's probably more reactive than most of a silica surface. The whole face can rebuild to a lower form. Its own record lists a doubt.", "r²SCAN+rVV10": -0.45, "HSE06-D3(BJ)": -0.52, "rev-vdW-DF2": -0.43, "RPBE": 0.06, "ωB97M-V": -0.39}, {"member": "acac", "note": "No reliable value was found."}, {"member": "acnac", "note": "[Si with 1 acnac, 1 H] + Hacnac → [Si with 2 acnac, 2 H]. With 2 acnac, 1 of the surface's own O has changed site. That state's energy includes this, on which the methods can differ much. With 2 acnac, the Si atom has moved 2.9 Å from its site, and is already partly removed. acnac is 4-iminopent-2-en-2-olate. The reacting Si is in a strained three-membered ring, so it's probably more reactive than most of a silica surface. The whole face can rebuild to a lower form. Its own record lists a doubt.", "r²SCAN+rVV10": -0.74, "HSE06-D3(BJ)": -0.71, "rev-vdW-DF2": -0.67, "RPBE": -0.1, "ωB97M-V": -0.77}, {"member": "dmae", "note": "No reliable value was found."}, {"member": "hfac", "note": "[Si with 1 hfac, 1 H] + Hhfac → [Si with 2 hfac, 2 H]. With 2 hfac, 1 proton lies under the surface, and no way there was calculated. So that state's energy isn't that of binding on top. With 2 hfac, the Si atom has moved 2.5 Å from its site, and is already partly removed. hfac is hexafluoroacetylacetonate. By a learned potential, the surface with 2 hfac on its Si atom and 2 H on its O atoms is metastable by about 1.0 eV. The reacting Si is in a strained three-membered ring, so it's probably more reactive than most of a silica surface. The whole face can rebuild to a lower form. Its own record lists a doubt.", "r²SCAN+rVV10": -0.55, "HSE06-D3(BJ)": -0.32, "rev-vdW-DF2": -0.41, "RPBE": 0.43, "ωB97M-V": -0.58}, {"member": "tfac", "note": "[Si with 1 tfac, 1 H] + Htfac → [Si with 2 tfac, 2 H]. With 2 tfac, the Si atom has moved 2.5 Å from its site, and is already partly removed. tfac is trifluoroacetylacetonate. By a learned potential, the surface with 2 tfac on its Si atom and 2 H on its O atoms is metastable by about 0.4 eV. The reacting Si is in a strained three-membered ring, so it's probably more reactive than most of a silica surface. The whole face can rebuild to a lower form. Its own record lists a doubt.", "r²SCAN+rVV10": -0.63, "HSE06-D3(BJ)": -0.56, "rev-vdW-DF2": -0.46, "RPBE": 0.44, "ωB97M-V": -0.75}], "agreement": {"margin": 0.03, "all methods but RPBE": {"on_each_member's_sign": {"agree": 10, "disagree": 0}, "on_each_pair's_order": {"agree": 32, "disagree": 3, "too_close_to_tell": 10}}, "all methods": {"on_each_member's_sign": {"agree": 5, "disagree": 4, "too_close_to_tell": 1}, "on_each_pair's_order": {"agree": 22, "disagree": 16, "too_close_to_tell": 7}}, "HSE06-D3(BJ) against r²SCAN+rVV10": {"on_each_member's_sign": {"agree": 10, "disagree": 0}, "on_each_pair's_order": {"agree": 37, "disagree": 1, "too_close_to_tell": 7}, "mean_difference": 0.085, "mean_absolute_difference_as_percent_of_the_mean_size": 11.1, "mean_absolute_difference_in_changes_between_members_as_percent_of_their_mean_size": 33.2}, "rev-vdW-DF2 against r²SCAN+rVV10": {"on_each_member's_sign": {"agree": 10, "disagree": 0}, "on_each_pair's_order": {"agree": 34, "disagree": 2, "too_close_to_tell": 9}, "mean_difference": 0.123, "mean_absolute_difference_as_percent_of_the_mean_size": 14.6, "mean_absolute_difference_in_changes_between_members_as_percent_of_their_mean_size": 31.8}, "ωB97M-V against r²SCAN+rVV10": {"on_each_member's_sign": {"agree": 10, "disagree": 0}, "on_each_pair's_order": {"agree": 40, "disagree": 0, "too_close_to_tell": 5}, "mean_difference": -0.01, "mean_absolute_difference_as_percent_of_the_mean_size": 4.0, "mean_absolute_difference_in_changes_between_members_as_percent_of_their_mean_size": 16.3}, "RPBE against r²SCAN+rVV10": {"on_each_member's_sign": {"agree": 5, "disagree": 4, "too_close_to_tell": 1}, "on_each_pair's_order": {"agree": 23, "disagree": 15, "too_close_to_tell": 7}, "mean_difference": 0.832, "mean_absolute_difference_as_percent_of_the_mean_size": 91.4, "mean_absolute_difference_in_changes_between_members_as_percent_of_their_mean_size": 122.0}}}]}